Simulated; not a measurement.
{"film": "amorphous In–Ga oxide (In:Ga = 1:5)", "defect": "one added H", "method": "Plane-wave PAW DFT in VASP 6.6.1, with the potentials In_d, Ga_d_GW, Zn, O and H, at 450 eV, in a periodic amorphous cell of about 72 metal atoms, made self-consistent at the one k-point (¼, ¼, ¼). Each run begins with a rough one in PBEsol, which in a charged cell gives a BRMIX warning, as it starts from neutral atoms. Every run is a single point at a structure that r²SCAN relaxed in our DFT code, in a cell that a learned potential had quenched. A defect's structure is a minimum from a search about one site. It needn't be the lowest there, nor its charge the stable one. The cell has one defect for about 100 O, and a uniform background cancels any charge. Its O are matched to the perfect film's by the least movement, which also names any vacant site, and a distance from the defect is from the nearest of that site and its H. r²SCAN and LAK are meta-GGAs, and HSE06 is a screened hybrid. A shift is a core electron's binding energy, as XPS sees it, less its element's mean in the perfect cell. An initial-state shift has no hole, and is that of the depth of r²SCAN's 1s level, for the metals too. A shift with the hole comes from the cost in total energy of taking an electron from one atom's O 1s, In 3d, Ga 2p or Zn 2p shell and out of the cell, while the valence electrons relax, without spin, and the atoms and the other core electrons are held. That cost less the 1s level's depth is set against its mean over eight O, or two atoms of that metal, drawn at random from the perfect cell, and the difference is added to the initial-state shift. A defect's cell is aligned with the perfect one on the levels of the half of the atoms that lie furthest from the defect. The atoms described are any hydroxyl's O, the nearest metal to any H on metal and, where electrons are trapped, the nearby metal or pair of metals whose spheres gain most s electrons in r²SCAN. Beside an H, those must also match the metals that hold the electrons in our DFT code. If that leaves no O or no metal, the most changed one is added, which is that within 4 Å whose 1s level the defect moves most, up or down. In, Ga and Zn count as bonded to O within 2.65, 2.35 and 2.5 Å, and to H within 2.45, 2.2 and 2.25, and H to O within 1.3.", "film's_making": "The film is modelled by 8 cubic, periodic and stoichiometric cells of 180 atoms, with no surface and no hydrogen of their own. A learned potential cooled each from a melt, at 10 K/ps from 1,900 to 700 K, at no pressure. r²SCAN relaxed the cells to zero pressure, though a cube keeps a shear stress of about 1 GPa, and aged them: it put a vacancy (neutral, and +2) or a proton at each O, or a hydride beside each metal atom, relaxed, undid that and relaxed again, and kept any form that was over 0.04 eV lower with no O–O or metal–metal bond. A wider search can still find lower ones. A sputtered or ALD film isn't made so, and its structure may differ.", "known_errors": "An initial-state shift can have the wrong sign beside a defect: in our first 450 or so defects, r²SCAN's hole added 0.4 to 1.0 eV at a hydroxyl, and took 0.3 to 1.0 eV from a metal with trapped electrons, 0.2 ± 0.1 from a hydride's metal and 0.1 ± 0.2 from an O beside a vacancy. Beside a charged defect that was alone, with no free carriers, the shifts would be roughly 0.2 eV higher for each positive charge and lower for each negative one, which can be 100% of them, and that isn't added. The few drawn atoms leave the zero of the shifts with a hole unsure by about 0.04 eV, or 8% of a shift of 0.5 eV. In five defects' cells, a cutoff of 600 eV or four k-points moved r²SCAN's shifts by at most 0.01 eV, or 2% of their mean size. Between gases, such shifts were within about 5% of those of PySCF with all electrons, though each metal had only two or three gases. No larger cell was tried, and no second code has repeated a film.", "lab_check": "Against hydroxyls' measured O 1s shifts in eight crystalline hydroxides and oxyhydroxides, r²SCAN's were 14% (0.16 eV) off on average, mostly too small, which passes our bar of 25%. LAK's and HSE06's were 12% off. In amorphous InGaZnO₄, ZnGa₂O₄ and ZnAl₂O₄, seven separations of O 1s from a metal's line, less the same in that metal's own oxide, were 92% (0.23 eV) off in r²SCAN, which misses that bar, though the sources themselves scatter by 0.1 to 0.3 eV. The shifts of metal–metal bonds in GaSe and InSe had the right sign and were 33% too small, but are too few for a test. No shift at a vacancy or a hydride was checked.", "series": "XPS shifts: added H atoms in amorphous In–Ga oxide (In:Ga = 1:5)", "cell": {"name": "cell 4, site 140", "atoms_with_no_defect": "In12 Ga60 O108", "side_Å": 13.06, "film's_density_g/cm³": 5.5}, "charge": "+1", "hydrogen_is": "a hydroxyl", "atoms_within_4_Å_of_the_defect_or_described_below,_by_their_numbers_in_this_cell,_xyz_in_Å": "H 180: 0.00 0.00 0.00; O 139: 0.19 -0.60 0.76; O 130: -0.80 0.82 -1.33; Ga 37: -1.24 -0.60 2.09; Ga 48: -2.46 0.33 -0.84; O 81: -2.42 0.40 1.00; In 2: 2.22 -1.26 0.91; O 74: 1.29 -2.84 -0.29; Ga 39: -0.55 2.49 -1.92; O 146: -0.33 0.68 3.19; O 91: -2.51 -1.37 -1.67; O 177: 2.50 0.52 2.12; O 140: -1.29 -2.50 1.77; Ga 66: -0.31 -3.31 0.45; O 149: 3.57 0.01 -0.23; O 85: 0.16 3.69 -0.70; Ga 51: 1.12 0.55 -3.64; O 79: -0.21 -0.65 -3.80; O 118: 2.73 0.18 -2.73; O 143: -2.53 2.97 -0.14; O 114: 0.83 2.26 -3.07; Ga 16: 1.47 0.93 3.54", "about_this_form": ["The film doesn't go back once this defect is undone, so its changes include a lasting rearrangement."], "atoms": [{"line": "O 1s of atom 139", "is": "a hydroxyl's O", "neighbours_(and_how_many_O_each_metal_has)": "Ga at 1.96 Å (5 O), In at 2.13 Å (6 O); H at 0.989 Å", "from_the_defect_Å": 0.99, "in_the_perfect_film": "Ga at 1.83 Å (5 O), Ga at 1.92 Å (5 O), In at 2.16 Å (6 O)", "moved_from_there_Å": 1.38, "initial-state_shift_in_r²SCAN_eV": -0.03, "of_which_the_change_from_the_perfect_film_eV": 0.25, "shift_with_the_hole_eV": {"r²SCAN": 0.51, "LAK": 0.61, "HSE06": 0.5}}, {"line": "Ga 2p of atom 66", "is": "the most changed metal within 4 Å", "neighbours": "O at 1.82, 1.82, 1.87 and 1.87 Å; nearest metal Ga at 2.88 Å", "from_the_defect_Å": 3.35, "in_the_perfect_film": "O at 1.90, 1.92, 1.92, 1.93 and 1.93 Å; nearest metal Ga at 2.90 Å", "moved_from_there_Å": 0.29, "initial-state_shift_in_r²SCAN_eV": 0.19, "of_which_the_change_from_the_perfect_film_eV": 0.28, "shift_with_the_hole_eV": {"r²SCAN": 0.2, "LAK": 0.21, "HSE06": 0.2}}], "other_atoms_within_4_Å": {"columns": "the atom (and its neighbours), its distance from the defect in Å, its initial-state shift in r²SCAN, and the change in that from the perfect film, in eV", "rows": ["O 130 (Ga2) 1.76 -0.74 0.29", "Ga 37 (5 O) 2.50 -0.27 -0.21", "Ga 48 (4 O) 2.62 -0.12 0.09", "O 81 (Ga3) 2.64 0.03 -0.15", "In 2 (6 O) 2.71 0.03 0.22", "O 74 (InGa2) 3.13 0.56 0.43", "Ga 39 (4 O) 3.19 -0.45 0.06", "O 146 (Ga3) 3.28 -0.22 -0.16", "O 91 (Ga3) 3.31 0.68 0.34", "O 177 (InGa2) 3.32 -0.15 -0.10", "O 140 (Ga3, was Ga4) 3.33 0.00 0.22", "O 149 (InGa2) 3.57 -0.48 0.18", "O 85 (Ga3) 3.76 0.57 -0.02", "Ga 51 (4 O) 3.84 -0.48 -0.21", "O 79 (Ga2) 3.86 -0.73 -0.25", "O 118 (Ga3) 3.87 0.32 0.04", "O 143 (Ga3) 3.90 -0.53 0.01", "O 114 (InGa2) 3.91 -0.39 -0.02", "Ga 16 (4 O) 3.94 -0.33 -0.10"]}, "initial-state_shifts_in_r²SCAN_of_the_cell's_107_O_other_than_a_hydroxyl's": {"mean_change_from_the_perfect_film_of_the_13_within_4_Å_eV": 0.06, "greatest_eV": {"here": 1.0, "at_the_same_sites_in_the_perfect_film": 1.01}, "number_over_+0.8_eV": {"here": 5, "at_the_same_sites_in_the_perfect_film": 3}}, "rough_addition_to_the_shifts_beside_the_defect_if_it_were_alone,_with_no_background_or_free_carriers,_as_a_point_charge_in_the_film's_calculated_static_permittivity_eV": 0.22, "mean_seconds_for_one_hole_on_16_vCPUs,_with_the_last_two_starting_from_r²SCAN's_orbitals": {"the start in PBEsol": 440, "r²SCAN": 596, "LAK": 664, "HSE06": 4418}, "run_times": ["r²SCAN ground state, with core levels and field gradients, in VASP, 2 runs (180 to 181 atoms): 488 to 686 s each on 16 vCPUs (AMD EPYC, Intel Xeon).", "single points with a core hole in r²SCAN, then LAK, then HSE06, in VASP, 2 runs (181 atoms): 5,739 to 6,502 s each on 16 vCPUs (AMD EPYC).", "LAK ground state, with core levels and field gradients, in VASP (181 atoms): 1,722 s on 16 vCPUs (AMD EPYC).", "HSE06 ground state, with core levels and field gradients, in VASP (181 atoms): 4,199 s on 16 vCPUs (AMD EPYC)."]}